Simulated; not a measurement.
{"formula": "CaCl2", "space_group": "Pnnm", "property": "an error bar on a formation energy", "method": {"name": "BEEF-vdW's ensemble, starting from the crystal as relaxed in r²SCAN+rVV10", "program": "VASP 6.6.1", "settings": {"compare": "elements"}, "run_in": "BEEF-vdW", "as_run": ["Energies in BEEF-vdW, by VASP. Each spread is one standard deviation over its ensemble of functionals, with the structures and densities held.", "The crystal was relaxed again in BEEF-vdW, and its volume grew by 7.9%."], "by_quantity": ["formation energy: BEEF-vdW, with its ensemble's spread"], "in_general": "The crystal, its elements and competing phases are relaxed in BEEF-vdW, a trained functional with an ensemble of variants (Wellendorff et al., 2012). Of our 124 nonmagnetic compounds, 65% had a measured enthalpy within one spread. BEEF-vdW's formation enthalpies were 0.18 eV per atom too shallow for insulators, 0.12 for carbides, nitrides and borides, and about right for intermetallics. The spread misses errors that all variants share, as in NiO. VASP gives the energies, their parts, forces and stresses, and ASE makes the ensemble's members from the parts. Our own scripts step the structures to their minima, take differences between phases, and work out the members' spread and shares."}, "notes": ["Energies in BEEF-vdW, by VASP. Each spread is one standard deviation over its ensemble of functionals, with the structures and densities held.", "It wasn't set against any competing phase."], "structure": {"cell": {"a": 6.16, "b": 6.463, "c": 4.124}, "sites": [["Ca", "2a", 0, 0, 0], ["Cl", "4g", 0.2628, 0.3402, 0]], "relaxed_in": "r²SCAN+rVV10", "starting_structure": "a measured one from the Crystallography Open Database"}, "values": {"formation_energy_in_BEEF-vdW_in_eV_per_atom": -2.613, "spread_of_the_formation_energy_over_BEEF-vdW's_ensemble_in_eV_per_atom": 0.215}, "notes_on_the_results": {"notes": ["The crystal was relaxed again in BEEF-vdW, and its volume grew by 7.9%.", "Formation energy: −2.613 eV per atom, with a spread of 0.215, from fcc Ca (space group Fm-3m) and Cl₂ molecules."], "on_the_method": {"uncertainty_of_the_calculation": {"formation energy": "0.22 eV per atom"}}}, "run_times": {"this_calculation": ["VASP, BEEF-vdW single point, 2 runs (6 atoms): 13 s (45 k-points, light settings) and 51 s (120 k-points) on 16 vCPUs.", "The learned potential PET-OMat, finite-difference Hessian to precondition DFT's relaxation (6 atoms): 10 s on 4 vCPUs (Intel Xeon).", "VASP, BEEF-vdW relaxation (6 atoms, 45 k-points, 4 steps): 69 s on 16 vCPUs (AMD EPYC).", "VASP, BEEF-vdW single point with its error ensemble, 3 runs: from 15 s (1 atom, 14×14×14 k-mesh) to 2.6 min (2 atoms, 1 k-point) on 16 vCPUs, summing to 3.8 min.", "Together these used 96 vCPU-minutes."]}}